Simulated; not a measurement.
{"molecule": "P(NCO)3", "what": "The cross section and rate for the ionisation of tris(isocyanato)phosphine by electrons, with its polarisability, in the gas", "formula": "C3N3O3P", "ligands": {"NCO": "isocyanato"}, "about": "Each species is calculated as one molecule in vacuum, in its lowest form found. Molecules are chosen to fill series, and some have never been made.", "series": ["The ions of M(NCO)3, in the gas", "The ions of PX3, in the gas", "The ions of PH₃₋ₙ(NCO)ₙ, in the gas", "The ions of PMe₃₋ₙ(NCO)ₙ, in the gas", "The ions of PCl₃₋ₙ(NCO)ₙ, in the gas"], "method": {"structure": "The lowest form found of the neutral, a singlet, from starts that the learned potential OrbMol-v2 proposed. It was relaxed in ωB97X-D3(BJ), in PySCF.", "cross_section": "The binary-encounter-Bethe (BEB) model of Kim and Rudd (Phys. Rev. A 50, 3954), a formula with no fitted constant, on the binding and kinetic energies of Hartree–Fock orbitals from PySCF 2.15.1. Those are in def2-TZVP. The level with the largest share (97%) of the orbital that ωB97X-D3(BJ)'s ion lacks is moved to ωB97M-V's vertical ionisation energy, as is any that lies above that, and the others keep Hartree–Fock's energies, which are often too deep. The rates depend strongly on those levels, so they're rougher than the peak. It's the total over all the ions that a collision gives, but leaves out excitation followed by autoionisation. Orbitals of like energies are listed together. Atoms beyond Ne have that basis uncontracted, and SBKJC core potentials, after Huo and Kim (Chem. Phys. Lett. 319, 576). Ionisation from those cores is left out.", "on_G₀W₀'s_levels": "The same sum, on ωB97X-D3(BJ)'s orbitals in that basis, with their binding energies from PySCF's G₀W₀ (density-fitted, by analytic continuation), and with no level moved. Each estimates a band of the photoelectron spectrum, without spin–orbit coupling, though beyond about 20 eV a real band often breaks up into satellites. Levels that DFT puts deeper than 40 eV only keep DFT's energies, and are marked so. A level's make-up is Löwdin's, in the free atoms' orbitals.", "dipole_and_polarisability": "ωB97M-V without its VV10 term, in PySCF, with all electrons in x2c-TZVPPall and diffuse functions. The polarisability is the electronic part alone, from the dipole in small static fields."}, "checks_against_measurements": ["On 13 measured peak cross sections of main-group molecules (etchants, CO2 and halides of Si, Ga, Ge and Sn), BEB on Hartree–Fock's levels is off by a mean of 1.54 Å² (20.6%), and it misses the limits that were set beforehand (20% in values, 50% in their differences, and 85% of those with the right sign). Its mean signed error is -9.8%, and its largest is 3.71 Å². Its differences between related molecules are 38% off, and 10 of the 11 that are clearly not zero have the right sign. On those 13, BEB on G₀W₀'s levels is off by 22.7%, and misses the limits too. On 7 more (alcohols, oxides of nitrogen and C2H2), which are too few to judge, the two are off by 12.5% and 20.6%, or 16.1% and 19.5% with a rough value for SiMe4.", "The rates, and the cross sections away from the peak, aren't checked.", "On 240 measured photoelectron bands up to 20 eV, of 50 small closed-shell molecules with no metal (matched in order), G₀W₀ is off by a mean of 0.24 eV (1.6%) and at most 1.0 eV, which passes the limit of 3% that was set beforehand. On 58 measured first bands of closed shells, many with heavy atoms, G₀W₀ is off by a mean of 0.15 eV (1.3%) and at most 0.5 eV, which passes the limit of 3% that was set beforehand. Radicals' aren't checked.", "On 16 measured polarisabilities (of hydrides, halides, three metallocenes and OsO4), ωB97M-V is off by a mean of 0.31 Å³ (3.6%), which passes the limit of 6% that was set beforehand, as do its trends. It had no case like this one, so this counts as unchecked."], "vertical_ionisation_energy_eV": {"ωB97M-V": 9.8, "PBE0-D3(BJ)": 9.6, "r²SCAN-D4": 9.39, "B2GP-PLYP-D3(BJ)": 9.72, "CCSD(T)": 9.85}, "Hartree–Fock_orbitals_[binding_eV,kinetic_eV,electrons]": [[10.5, 35.7, 2, "moved to the ionisation energy"], [12.3, 53.4, 2], [13.6, 51.6, 8], [16.0, 41.9, 2], [18.4, 48.0, 10], [18.9, 41.4, 2], [20.3, 63.0, 4], [20.6, 71.0, 2], [21.8, 55.4, 4], [26.9, 37.1, 2], [34.9, 59.0, 4], [36.0, 51.9, 2], [40.7, 75.3, 6], [311.2, 436.0, 6], [424.8, 601.7, 6], [561.6, 794.4, 6]], "BEB_cross_section_Å²": {"10 eV": 0.0251, "12 eV": 0.292, "15 eV": 1.08, "20 eV": 3.11, "30 eV": 7.53, "50 eV": 12.0, "70 eV": 13.6, "100 eV": 14.0, "200 eV": 12.0, "500 eV": 7.45, "1000 eV": 4.63}, "its_peak": {"eV": 93, "Å²": 14.0}, "BEB_rate_coefficient_for_Maxwellian_electrons_m³_per_s": {"kT = 2 eV": {"value": 1.8e-16, "with_the_methods'_highest_and_lowest_ionisation_energies": [1.8e-16, 2.2e-16]}, "kT = 3 eV": {"value": 1.6e-15, "with_the_methods'_highest_and_lowest_ionisation_energies": [1.6e-15, 1.8e-15]}, "kT = 5 eV": {"value": 1.2e-14, "with_the_methods'_highest_and_lowest_ionisation_energies": [1.2e-14, 1.3e-14]}, "kT = 10 eV": {"value": 7.4e-14, "with_the_methods'_highest_and_lowest_ionisation_energies": [7.4e-14, 7.6e-14]}}, "on_G₀W₀'s_levels": {"G₀W₀_levels_[binding_eV,kinetic_eV,electrons,make-up]": [[10.0, 39.7, 2, "32% N 2p, 29% P 3p"], [11.4, 56.9, 2, "59% N 2p, 37% O 2p"], [12.5, 54.6, 8, "55% N 2p, 38% O 2p"], [14.6, 42.3, 2, "38% O 2p, 21% P 3p"], [16.4, 50.1, 6, "43% O 2p, 33% C 2p"], [16.7, 45.5, 4, "38% O 2p, 38% C 2p"], [17.0, 42.5, 2, "29% C 2p, 29% N 2p"], [17.9, 69.0, 6, "63% O 2p"], [19.3, 50.7, 4, "50% N 2p"], [23.9, 37.7, 2, "58% N 2p, 25% P 3s"], [29.7, 60.6, 4, "46% N 2s, 26% C 2p"], [30.5, 51.6, 2, "47% N 2s, 24% C 2p"], [34.8, 76.5, 6, "55% O 2s"], [284.2, 435.2, 6, "99% C 1s", "DFT's"], [393.4, 601.2, 6, "100% N 1s", "DFT's"], [524.9, 793.7, 6, "100% O 1s", "DFT's"]], "BEB_cross_section_Å²": {"12 eV": 0.276, "15 eV": 1.42, "20 eV": 4.2, "30 eV": 9.29, "50 eV": 14.3, "70 eV": 15.9, "100 eV": 16.2, "200 eV": 13.7, "500 eV": 8.42, "1000 eV": 5.21}, "its_peak": {"eV": 89, "Å²": 16.3}, "BEB_rate_coefficient_for_Maxwellian_electrons_m³_per_s": {"kT = 2 eV": 2.2e-16, "kT = 3 eV": 2e-15, "kT = 5 eV": 1.5e-14, "kT = 10 eV": 9.2e-14}, "agreement": "Its first level, at 10.01 eV, is 2% above ωB97M-V's vertical ionisation energy. Its peak is 16% above that on Hartree–Fock's levels, and its rate at kT = 3 eV is 26% above theirs."}, "in_ωB97M-V": {"dipole_moment_D": 0.65, "mean_polarisability_Å³": 13.7}, "atoms_in_ωB97X-D3(BJ)_Å": "P 0.000 0.000 0.000; O -2.091 -0.867 -3.045; C -1.393 -0.344 -2.279; N -0.660 0.266 -1.539; O -1.404 2.289 2.681; C -0.919 1.859 1.718; N -0.403 1.496 0.689; O 3.736 -0.661 -0.047; C 2.679 -0.202 -0.188; N 1.617 0.342 -0.376", "run_times": ["ωB97X-D3(BJ) relaxations of a neutral species, with its vibrations, and its single points in four functionals and with spin–orbit coupling, and its ions at that structure, its Hartree–Fock orbitals and its dipole in small fields, in PySCF (10 atoms): 1,012 s on 8 vCPUs (AMD EPYC).", "ωB97X-D3(BJ) single points of a neutral and its cation, with the neutral's Hartree–Fock orbitals and G0W0 levels, in PySCF (10 atoms): 123 s on 8 vCPUs (AMD EPYC)."]}